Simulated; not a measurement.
{"material": "amorphous La₂Sr₂O₅ on monolayer MoS₂", "family": "amorphous insulators on monolayer channels", "design": {"channel": "MoS2", "host": "La", "guest": "Sr", "share": 0.5, "nitrogen": 0}, "what": "one periodic stack of amorphous La₂Sr₂O₅ and monolayer MoS₂, with two interfaces", "formula": "La24Mo12Sr24H8O64S24", "method": "A stack is periodic, with one perfect trigonal prismatic sheet of 12 formula units between the two faces of a film of the insulator. The film was melted and quenched alone by the learned potential PET-MAD, with every mass set to 25 u, and four hydrogens on each face, which extra anions balance (two H₂O in an oxide). Restraints kept it within 21 Å, the anions apart, and each hydrogen on an anion near its face. That potential, with D3's dispersion, laid the sheet on the film and set the stack's height. Then r²SCAN+rVV10 relaxed its atoms for up to about eight steps at Γ, and r²SCAN at one other k-point lined up the sheet and the film's middle by the potentials at their atoms. The insulator's edges are medians over 6 cells of the glass alone, which PET-MAD quenched and r²SCAN relaxed. They are from PBE0 with 1/ε∞ of exact exchange, in one snapshot of PET-MAD's zero-point and 300 K vibrations. The sheet is cut from the 2H crystal, as r²SCAN+rVV10 relaxes that. Its edges are the free sheet's in HSE06, each moved as spin–orbit coupling moves r²SCAN's. The code is our DFT code, but for the crystal, the spin–orbit shifts and the glass's ε∞, which are VASP's.", "check_against_measurements": {"summary": "This method failed its check, against 20 barriers for holes by photoemission on MoS₂ and WS₂ of one or more layers. A change of insulator was 1.31 eV off (root mean square), where 0.5 was allowed and predicting no change gives 1.28. The values were 1.0 eV off, and the worst, one each of TiO₂ and ZnO, 2.5 eV. Three changes of channel on silica were 0.95 eV off, against 0.57. Six conduction edges by internal photoemission were from 0.4 eV too low to 1.4 eV too high. These figures are from before hydrogen was tethered to the anions in the melt. The channel's gap, which the barrier for electrons subtracts, is unchecked, as are the density, the permittivity and the bonds.", "properties": {}}, "caveats": ["The barriers rest on the dipoles of the film's faces, which the potential and the assumed amount of hydrogen set, and the standard errors leave that out. The potential feels no long-range field, and nothing keeps a film unpolarised. So a stack's barriers are for the film's middle, between faces whose own can differ by 2 eV. An insulator that is grown on a sheet may meet it quite differently, and its screening of the sheet's gap isn't included.", "A stack has a gap if r²SCAN gives it over 0.3 eV at its one k-point. The others are averaged in, and the mean is unsound if they are the majority.", "By our own rule, a cell is partly crystallised if its cations' strongest Bragg peak is over half a perfect crystal's. Glassy ones have 0.15 to 0.4 of it, and some lie between.", "The hybrid's gaps of these glasses can miss those of real films by about 2 eV either way. Silica's is 9.9 eV against a measured 8.9 (Afanas'ev and Stesmans, 2000).", "The quick quench leaves defects in some films, such as molecules of water, or silicon with under four anions."], "this_stack": {"electron_barrier_ev": null, "hole_barrier_ev": null, "r2scan_gap_at_one_k_point_ev": 0.089}, "mean_of_all_stacks": {"electron_barrier_ev": null, "hole_barrier_ev": null, "percent_with_a_gap": 12.5}, "partly_crystallised": false, "strongest_bragg_peak_of_the_cations": 0.343, "closest_pair_across_without_hydrogen": {"atoms": "S–O", "angstrom": 2.87}, "hydrogens_on_no_anion": 0, "oxygens_with_two_or_more_hydrogens": 0, "quench_ps": 14.7, "structure_from_learned_potential": {"lattice_angstrom": [[11.0, 0.0, 0.0], [-5.5, 9.526, 0.0], [0.0, 0.0, 26.653]], "sites_fractional": [["Mo", 0.1793, 0.6564, 0.0613], ["S", 0.8463, 0.3215, 0.0042], ["S", 0.8458, 0.3231, 0.1206], ["Mo", 0.3451, 0.9873, 0.0595], ["S", 0.0128, 0.6543, 0.0017], ["S", 0.0129, 0.6587, 0.1192], ["Mo", 0.1812, 0.155, 0.0609], ["S", 0.8445, 0.8232, 0.0018], ["S", 0.8481, 0.8236, 0.1192], ["Mo", 0.3481, 0.4882, 0.0625], ["S", 0.0129, 0.1567, 0.0044], ["S", 0.0129, 0.1543, 0.1198], ["Mo", 0.5143, 0.8235, 0.0609], ["S", 0.182, 0.4886, 0.0055], ["S", 0.1803, 0.4903, 0.1205], ["Mo", 0.5133, 0.3229, 0.0616], ["S", 0.1794, 0.9888, 0.0012], ["S", 0.1791, 0.9847, 0.1168], ["Mo", 0.6814, 0.6583, 0.0609], ["S", 0.3482, 0.3233, 0.0031], ["S", 0.3464, 0.3204, 0.1204], ["Mo", 0.8449, 0.9877, 0.0613], ["S", 0.5124, 0.6545, 0.0031], ["S", 0.515, 0.6573, 0.1196], ["Mo", 0.6795, 0.1541, 0.0619], ["S", 0.3462, 0.8205, 0.0021], ["S", 0.3468, 0.8249, 0.1182], ["Mo", 0.8467, 0.49, 0.0616], ["S", 0.5137, 0.1558, 0.0036], ["S", 0.5094, 0.1522, 0.1186], ["Mo", 0.0113, 0.8216, 0.0594], ["S", 0.6804, 0.4907, 0.0029], ["S", 0.6808, 0.4929, 0.1193], ["Mo", 0.0129, 0.3225, 0.0627], ["S", 0.6808, 0.9899, 0.0025], ["S", 0.68, 0.9886, 0.1201], ["La", 0.9212, 0.887, 0.6929], ["La", 0.1245, 0.4491, 0.256], ["O", 0.1585, 0.4804, 0.3421], ["Sr", 0.1915, 0.4732, 0.7083], ["O", 0.6646, 0.0971, 0.6458], ["O", 0.1482, 0.0611, 0.2215], ["O", 0.1816, 0.4913, 0.5074], ["O", 0.0444, 0.7672, 0.6525], ["O", 0.6139, 0.3576, 0.7577], ["O", 0.7634, 0.7284, 0.272], ["O", 0.0562, 0.8988, 0.7668], ["La", 0.8441, 0.4581, 0.892], ["O", 0.7463, 0.9069, 0.7521], ["Sr", 0.5617, 0.1695, 0.812], ["La", 0.2201, 0.5889, 0.4284], ["O", 0.1147, 0.0864, 0.5738], ["O", 0.34, 0.4358, 0.2555], ["O", 0.4387, 0.1291, 0.5836], ["O", 0.5028, 0.7463, 0.5555], ["Sr", 0.2862, 0.0471, 0.3488], ["La", 0.8951, 0.5273, 0.7619], ["La", 0.2145, 0.9364, 0.5984], ["O", 0.9127, 0.3727, 0.7034], ["O", 0.9254, 0.2226, 0.2739], ["O", 0.897, 0.6384, 0.843], ["O", 0.5872, 0.13, 0.4911], ["La", 0.5386, 0.6686, 0.2497], ["O", 0.7337, 0.0306, 0.8473], ["O", 0.2692, 0.8212, 0.3883], ["Sr", 0.3951, 0.2455, 0.2429], ["Sr", 0.8344, 0.8163, 0.8221], ["Sr", 0.2331, 0.8455, 0.7191], ["Sr", 0.1618, 0.8941, 0.8512], ["O", 0.473, 0.2976, 0.3333], ["Sr", 0.9125, 0.2302, 0.6281], ["La", 0.3548, 0.951, 0.4633], ["O", 0.0368, 0.4336, 0.9022], ["Sr", 0.0126, 0.9844, 0.4167], ["Sr", 0.9287, 0.323, 0.5024], ["O", 0.8321, 0.342, 0.8196], ["O", 0.8258, 0.3989, 0.5676], ["O", 0.4261, 0.4215, 0.5502], ["Sr", 0.7275, 0.71, 0.3653], ["O", 0.5956, 0.416, 0.6356], ["La", 0.2866, 0.2799, 0.6244], ["Sr", 0.9524, 0.2541, 0.3686], ["O", 0.1705, 0.413, 0.6208], ["O", 0.2185, 0.7995, 0.5279], ["O", 0.2625, 0.0749, 0.6783], ["O", 0.6187, 0.9252, 0.2623], ["O", 0.3283, 0.7871, 0.8686], ["La", 0.5728, 0.8805, 0.6859], ["Sr", 0.8955, 0.6348, 0.4815], ["La", 0.5901, 0.3355, 0.54], ["O", 0.7893, 0.6447, 0.7127], ["La", 0.3358, 0.3966, 0.3478], ["O", 0.1311, 0.1585, 0.3403], ["La", 0.1985, 0.1525, 0.7581], ["O", 0.0766, 0.2685, 0.7989], ["Sr", 0.6653, 0.3386, 0.3949], ["O", 0.8232, 0.957, 0.3596], ["O", 0.9641, 0.4723, 0.4305], ["Sr", 0.49, 0.8624, 0.348], ["O", 0.6, 0.2907, 0.8958], ["O", 0.4853, 0.5849, 0.8144], ["La", 0.6894, 0.186, 0.2845], ["O", 0.3607, 0.8449, 0.6338], ["La", 0.268, 0.6317, 0.5757], ["Sr", 0.5854, 0.6254, 0.6109], ["O", 0.0598, 0.6161, 0.2511], ["Sr", 0.2214, 0.5257, 0.8379], ["O", 0.0871, 0.8743, 0.2988], ["La", 0.5379, 0.6284, 0.4832], ["O", 0.4773, 0.7928, 0.443], ["O", 0.2368, 0.3526, 0.8951], ["Sr", 0.8225, 0.5564, 0.2444], ["O", 0.3407, 0.7104, 0.2295], ["O", 0.8089, 0.6756, 0.5689], ["Sr", 0.2252, 0.2722, 0.4893], ["La", 0.8709, 0.9217, 0.5536], ["O", 0.9318, 0.7392, 0.404], ["La", 0.026, 0.1848, 0.8849], ["O", 0.4578, 0.6402, 0.685], ["Sr", 0.4381, 0.3739, 0.8669], ["O", 0.4888, 0.9734, 0.7506], ["O", 0.6576, 0.1183, 0.3692], ["O", 0.3299, 0.1402, 0.8232], ["O", 0.1472, 0.6239, 0.7657], ["La", 0.57, 0.0031, 0.569], ["La", 0.8663, 0.1754, 0.7594], ["La", 0.8469, 0.5492, 0.6315], ["O", 0.8045, 0.4163, 0.3174], ["O", 0.0101, 0.9815, 0.8728], ["La", 0.2068, 0.8568, 0.2351], ["O", 0.6401, 0.3222, 0.2202], ["O", 0.4977, 0.6479, 0.3315], ["O", 0.759, 0.8758, 0.6333], ["Sr", 0.0274, 0.6459, 0.3481], ["O", 0.9857, 0.1755, 0.4517], ["O", 0.4067, 0.0237, 0.2727], ["O", 0.3265, 0.3494, 0.7099], ["Sr", 0.7172, 0.0063, 0.4451], ["La", 0.5497, 0.5211, 0.7362], ["La", 0.9496, 0.9981, 0.285], ["O", 0.8, 0.0839, 0.5476], ["O", 0.0004, 0.1389, 0.7006], ["O", 0.2654, 0.0889, 0.444], ["Sr", 0.5248, 0.8266, 0.8114], ["O", 0.3514, 0.4711, 0.4309], ["Sr", 0.529, 0.1962, 0.6792], ["O", 0.7738, 0.8248, 0.4758], ["O", 0.6457, 0.4788, 0.4663], ["H", 0.1302, 0.0866, 0.189], ["H", 0.6391, 0.2935, 0.1861], ["H", 0.5406, 0.9169, 0.2427], ["H", 0.3376, 0.7079, 0.1934], ["H", 0.713, 0.0569, 0.8793], ["H", 0.3473, 0.7926, 0.9041], ["H", 0.0951, 0.4557, 0.9317], ["H", 0.562, 0.2381, 0.9265]]}, "structure_after_r2scan": {"lattice_angstrom": [[11.0, 0.0, 0.0], [-5.5, 9.526, 0.0], [0.0, 0.0, 26.653]], "sites_fractional": [["Mo", 0.2456, 0.6689, 0.0585], ["S", 0.9092, 0.3333, 0.0009], ["S", 0.9122, 0.336, 0.1182], ["Mo", 0.4107, 0.0011, 0.0577], ["S", 0.0778, 0.6687, 0.9999], ["S", 0.0794, 0.67, 0.1172], ["Mo", 0.2451, 0.1691, 0.0583], ["S", 0.9106, 0.8352, 0.0002], ["S", 0.9122, 0.8352, 0.1182], ["Mo", 0.4108, 0.5016, 0.0593], ["S", 0.0775, 0.1684, 0.0007], ["S", 0.0788, 0.1708, 0.1165], ["Mo", 0.5781, 0.8356, 0.0587], ["S", 0.2465, 0.5025, 0.0005], ["S", 0.2443, 0.5024, 0.1176], ["Mo", 0.5777, 0.3351, 0.0594], ["S", 0.2436, 0.0018, 0.9992], ["S", 0.2461, 0.0021, 0.1166], ["Mo", 0.7458, 0.6699, 0.0595], ["S", 0.4115, 0.3362, 0.0002], ["S", 0.4105, 0.3342, 0.1177], ["Mo", 0.9112, 0.0009, 0.0595], ["S", 0.5781, 0.6681, 0.0006], ["S", 0.578, 0.6693, 0.1178], ["Mo", 0.7455, 0.1679, 0.0598], ["S", 0.412, 0.8347, 0.9995], ["S", 0.412, 0.837, 0.1166], ["Mo", 0.9121, 0.5021, 0.0592], ["S", 0.5797, 0.1687, 0.0008], ["S", 0.5764, 0.1653, 0.1168], ["Mo", 0.0774, 0.8357, 0.0586], ["S", 0.7447, 0.503, 0.0013], ["S", 0.7459, 0.5029, 0.1178], ["Mo", 0.0786, 0.3371, 0.0585], ["S", 0.7461, 0.0026, 0.0005], ["S", 0.7445, 0.0006, 0.1181], ["La", 0.9216, 0.8863, 0.6892], ["La", 0.0858, 0.4323, 0.2568], ["O", 0.1258, 0.4668, 0.341], ["Sr", 0.1784, 0.4679, 0.7052], ["O", 0.6462, 0.1, 0.6464], ["O", 0.1111, 0.0374, 0.2169], ["O", 0.1841, 0.4954, 0.5069], ["O", 0.0344, 0.7431, 0.6601], ["O", 0.6044, 0.3609, 0.7558], ["O", 0.7281, 0.7268, 0.274], ["O", 0.0513, 0.9012, 0.7683], ["La", 0.8578, 0.4627, 0.8891], ["O", 0.7308, 0.9157, 0.7575], ["Sr", 0.5522, 0.1812, 0.8136], ["La", 0.2051, 0.5845, 0.4276], ["O", 0.0842, 0.0746, 0.5789], ["O", 0.3068, 0.4241, 0.2519], ["O", 0.4043, 0.1243, 0.5851], ["O", 0.5033, 0.7523, 0.557], ["Sr", 0.2555, 0.0328, 0.349], ["La", 0.8889, 0.5312, 0.7576], ["La", 0.1871, 0.9187, 0.6004], ["O", 0.9009, 0.3655, 0.7028], ["O", 0.8897, 0.2077, 0.2735], ["O", 0.9088, 0.6426, 0.8428], ["O", 0.5565, 0.1233, 0.4901], ["La", 0.5029, 0.6625, 0.2491], ["O", 0.723, 0.051, 0.8576], ["O", 0.2407, 0.8118, 0.3889], ["Sr", 0.3572, 0.2299, 0.2435], ["Sr", 0.8286, 0.8033, 0.8142], ["Sr", 0.2285, 0.8449, 0.7216], ["Sr", 0.1514, 0.8958, 0.8517], ["O", 0.4443, 0.2846, 0.3314], ["Sr", 0.895, 0.2, 0.6314], ["La", 0.3286, 0.943, 0.4645], ["O", 0.0652, 0.4693, 0.9111], ["Sr", 0.9823, 0.9756, 0.4171], ["Sr", 0.9276, 0.3279, 0.5062], ["O", 0.8323, 0.348, 0.8182], ["O", 0.8147, 0.4278, 0.554], ["O", 0.4097, 0.4237, 0.5524], ["Sr", 0.688, 0.7062, 0.3697], ["O", 0.5995, 0.418, 0.6324], ["La", 0.2667, 0.2691, 0.6228], ["Sr", 0.9183, 0.2496, 0.3702], ["O", 0.1435, 0.4006, 0.6186], ["O", 0.209, 0.7915, 0.5309], ["O", 0.2318, 0.0585, 0.679], ["O", 0.5777, 0.9164, 0.2614], ["O", 0.3133, 0.7901, 0.8674], ["La", 0.5633, 0.8825, 0.6881], ["Sr", 0.8721, 0.6259, 0.4849], ["La", 0.5665, 0.3264, 0.5393], ["O", 0.7772, 0.6619, 0.7224], ["La", 0.3045, 0.384, 0.3457], ["O", 0.103, 0.1435, 0.3384], ["La", 0.1877, 0.1524, 0.7585], ["O", 0.0692, 0.2638, 0.8051], ["Sr", 0.6273, 0.3265, 0.3974], ["O", 0.7927, 0.9539, 0.3611], ["O", 0.9517, 0.4712, 0.4321], ["Sr", 0.463, 0.8559, 0.3497], ["O", 0.6014, 0.3258, 0.8959], ["O", 0.4619, 0.5821, 0.8166], ["La", 0.6529, 0.1755, 0.2858], ["O", 0.35, 0.8451, 0.6347], ["La", 0.2642, 0.6264, 0.5782], ["Sr", 0.5848, 0.6284, 0.6127], ["O", 0.0174, 0.5968, 0.2458], ["Sr", 0.2087, 0.5327, 0.8342], ["O", 0.0538, 0.8551, 0.2995], ["La", 0.5126, 0.6206, 0.4845], ["O", 0.4585, 0.7873, 0.4411], ["O", 0.2121, 0.3457, 0.9104], ["Sr", 0.7846, 0.5473, 0.2543], ["O", 0.3055, 0.704, 0.2246], ["O", 0.8272, 0.7039, 0.5767], ["Sr", 0.2091, 0.2689, 0.4878], ["La", 0.8491, 0.9239, 0.5519], ["O", 0.8967, 0.7254, 0.4031], ["La", 0.999, 0.1669, 0.8849], ["O", 0.4444, 0.6385, 0.682], ["Sr", 0.4127, 0.3747, 0.8701], ["O", 0.4837, 0.9812, 0.7543], ["O", 0.6219, 0.1098, 0.3692], ["O", 0.318, 0.1472, 0.8286], ["O", 0.1375, 0.6175, 0.7637], ["La", 0.5455, 0.9977, 0.5709], ["La", 0.8545, 0.1759, 0.7606], ["La", 0.8432, 0.5378, 0.6283], ["O", 0.7779, 0.4019, 0.3221], ["O", 0.9842, 0.9675, 0.8762], ["La", 0.1689, 0.8411, 0.2348], ["O", 0.6051, 0.3228, 0.2208], ["O", 0.4617, 0.6387, 0.3299], ["O", 0.7531, 0.8932, 0.6363], ["Sr", 0.9999, 0.6331, 0.3511], ["O", 0.9662, 0.1717, 0.452], ["O", 0.3719, 0.0127, 0.2706], ["O", 0.3194, 0.3459, 0.7076], ["Sr", 0.6914, 0.005, 0.4476], ["La", 0.5344, 0.5234, 0.7385], ["La", 0.915, 0.9881, 0.2867], ["O", 0.7786, 0.0894, 0.5473], ["O", 0.9945, 0.1384, 0.7045], ["O", 0.2342, 0.0776, 0.4442], ["Sr", 0.5265, 0.8411, 0.8165], ["O", 0.3345, 0.4606, 0.4277], ["Sr", 0.5103, 0.1966, 0.6796], ["O", 0.7521, 0.8183, 0.4736], ["O", 0.6223, 0.477, 0.4682], ["H", 0.09, 0.0751, 0.1877], ["H", 0.6134, 0.2944, 0.1874], ["H", 0.4964, 0.911, 0.2446], ["H", 0.2717, 0.6638, 0.1918], ["H", 0.6951, 0.0678, 0.8901], ["H", 0.3181, 0.7781, 0.9031], ["H", 0.1278, 0.4278, 0.9188], ["H", 0.5622, 0.264, 0.9244]]}, "definitions": "The barrier for holes is the channel's valence edge less the insulator's, and that for electrons is the insulator's conduction edge less the channel's. By our own rule, the glass's valence edge passes over one filled level for every 20 anions, which in oxides usually puts it 0.2 to 0.7 eV under the highest, and with nitrogen can put it further. Its conduction edge passes over up to as many empty levels that are spread over fewer than ten atoms.", "notes_on_the_results": {"why_null": "Most of this design's stacks have no gap, so charge can cross their interfaces and pin the line-up. The mean barriers are left null, as are those of each stack with no gap."}, "run_times": ["r²SCAN and HSE06 on the channel in our DFT code, 2 runs (3 to 12 atoms): 8 to 30 s each on 16 vCPUs (AMD EPYC, Intel Xeon).", "melt, quench and vibrations of the glass with PET-MAD, 6 runs (99 atoms): 923 to 1,396 s each on 4 vCPUs (AMD EPYC, Intel Xeon).", "r²SCAN relaxation of the glass in our DFT code, 6 runs (99 atoms): 155 to 805 s each on 16 vCPUs (AMD EPYC, Intel Xeon).", "levels of the glass in our DFT code, once with HSE06 and twice with dielectric-dependent PBE0, 6 runs (99 atoms): 366 to 593 s each on 16 vCPUs (AMD EPYC).", "melt and quench of the film with PET-MAD, 16 runs (120 atoms): 720 to 1,402 s each on 4 vCPUs (AMD EPYC, Intel Xeon).", "relaxation of the sheet on the film with PET-MAD and D3, 16 runs (156 atoms): 242 to 757 s each on 4 vCPUs (AMD EPYC, Intel Xeon).", "r²SCAN+rVV10 relaxation of the stack in our DFT code, 16 runs (156 atoms): 91 to 302 s each on 16 vCPUs (AMD EPYC)."]}